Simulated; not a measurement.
{"title": "Self-diffusion of Os in Os, by vacancies", "series": ["Guests in Os, on the host's site"], "method": "Plane-wave PAW DFT in our DFT code, in a neutral periodic cell of the ideal crystal, of fixed size, at 0 K, with no zero-point energy or spin–orbit coupling. The learned potential PET-OMat-S 1.0 proposed starting structures, and gives none of the values. r²SCAN relaxed them with quicker settings: a 3×3×2 k-mesh, a smearing of 0.2 eV, coarser grids, larger cores for a host's late metals, and plane waves that fade out around 390 eV. r²SCAN's energies are single points at those structures, on a 6×6×5 mesh (interpolated from a coarser one) with that cutoff at 570 eV and a search for lower electronic and magnetic states, and are extrapolated from a smearing of 0.1 eV to none. PBEsol, RPBE and optB86b-vdW gave single points on the coarse mesh, with spin only where r²SCAN has moments and with those structures stretched to each one's own lattice, and take r²SCAN's correction for the mesh.", "search": "The potential found 8 forms and tried 31 paths between them. r²SCAN then made 9 relaxations, screened the saddles that could matter by single points, and made 9 climbing-image elastic bands, from bent starts. No saddle's vibrations were calculated. The search allows one vacancy, within 4.9 Å of the guest, and at most one host atom on a wrong site, so it leaves out clusters of vacancies. This is diffusion through the perfect lattice, while in a real film grain boundaries are often much faster.", "definitions": "The guest is one marked atom of the host's. The migration barrier is the highest saddle of the lowest path found on which the guest can travel without end, over the defect's lowest form. The activation energy also has the cost of making the vacancy. A removed host atom joins the host. A relaxation volume is by how much the defect would swell the crystal at a fixed shape (which the bulk modulus also assumes), and directions are on the conventional cell's three axes.", "known_errors": "Against measurements, the main method's activation energies were 7% off on average (0.23 eV, and at worst 32% too low, for Pt in Pt) for self-diffusion in 9 metals, and 6% off on average (0.22 eV, and at worst 17% too high, for Al in Zr) for 14 solutes in Ni, W, Ti and Zr. Differences between guests in one host were off by 0.28 eV, which is 74% of their mean size, and 10 of the 11 over 0.3 eV had the right sign. That misses our mark for the differences. The barrier wasn't checked apart from the other terms. In tests, a final mesh 1.6 times as dense moved 9 barriers by 0.01 eV on average (0.4% of their size, and 0.03 eV at most), and 21 vacancies' formation energies by 0.03 eV on average (1.4% of their size, and 0.13 eV at most). Cells of twice the size moved 14 barriers by 0.09 eV on average (3.0% of their size, and 0.39 eV at most), and 12 vacancies' formation energies by 0.07 eV on average (2.3% of their size, and 0.29 eV at most). VASP in our DFT code's place moved 7 barriers by 0.01 eV on average (0.3% of their size, and 0.02 eV at most), and 4 vacancies' formation energies by 0.01 eV on average (0.3% of their size, and 0.02 eV at most). The search can miss a lower path or form. Of 53 routes that a test searched again, twice as hard and with other potentials, 4 ended with a saddle or a resting form over 0.1 eV lower, and 2 with one that much higher, by up to 23% of the barrier. ", "host": {"name": "Os", "structure": "hexagonal close-packed", "space_group": "P6_3/mmc (194)", "r²SCAN lattice constants, Å": [2.738, 2.738, 4.318], "r²SCAN bulk modulus, GPa": 427, "supercell": "96 sites, at least 10.95 Å from their images"}, "values": {"migration barrier, eV": {"r²SCAN": 3.22, "PBEsol": 3.26, "RPBE": 2.99, "optB86b-vdW": 3.09}, "vacancy's formation energy, eV": {"r²SCAN": 3.27, "PBEsol": 3.48, "RPBE": 3.08, "optB86b-vdW": 3.31}, "activation energy with equilibrium vacancies, eV": {"r²SCAN": 6.49, "PBEsol": 6.74, "RPBE": 6.07, "optB86b-vdW": 6.39}, "directions": "That barrier is for travel within the (0 0 1) plane or any equivalent. A vacancy that goes further than 4.9 Å from the guest wasn't tried, and might open more directions at that barrier.", "migration barrier in all three dimensions (an upper bound), eV": {"r²SCAN": 3.37, "PBEsol": 3.43, "RPBE": 3.16, "optB86b-vdW": 3.24}, "agreement": "r²SCAN, PBEsol, RPBE and optB86b-vdW put the migration barrier from 2.99 to 3.26 eV, a spread of 8% of r²SCAN's value."}, "rates": {"about": "Each is log₁₀ of a rate in s⁻¹, as ν exp(−E/kT) with that functional's energy. ν is 3.3 THz, the frequency in a sine-shaped well of the limiting hop's r²SCAN height, length and mass. That leaves out the entropy and the number of equivalent hops, which can add two or more decades, and an error of 0.1 eV is 0.75 decades at 400 °C.", "one vacancy's passages over the highest saddle": {"100 °C": {"r²SCAN": -31.0, "PBEsol": -31.5, "RPBE": -27.9, "optB86b-vdW": -29.2}, "400 °C": {"r²SCAN": -11.6, "PBEsol": -11.9, "RPBE": -9.9, "optB86b-vdW": -10.6}, "800 °C": {"r²SCAN": -2.6, "PBEsol": -2.8, "RPBE": -1.5, "optB86b-vdW": -2.0}}, "one guest atom's, with equilibrium vacancies": {"100 °C": {"r²SCAN": -75.2, "PBEsol": -78.5, "RPBE": -69.5, "optB86b-vdW": -73.8}, "400 °C": {"r²SCAN": -36.1, "PBEsol": -38.0, "RPBE": -32.9, "optB86b-vdW": -35.3}, "800 °C": {"r²SCAN": -18.0, "PBEsol": -19.1, "RPBE": -16.0, "optB86b-vdW": -17.5}}}, "the lowest form, in r²SCAN": {"form": "The guest is on a site of Os, 0.02 Å from its centre. Empty site: Os (3.8 Å from the guest).", "guest's nearest atoms' distances, Å": {"Os": [2.66, 2.66, 2.67, 2.68, 2.68, 2.69, 2.73, 2.73, 2.74, 2.74, 2.75, 2.75]}, "guest's Bader charge, e": -0.01, "guest's Bader volume, Å³": 14.0, "guest's moment, μB": 0.0, "relaxation volume, Å³": -4.1, "atoms around the guest (x y z from it, Å)": "Os 1.37 -0.79 2.14; Os 0.00 1.58 2.14; Os -1.38 -0.80 2.14; Os -0.01 1.58 -2.17; Os 1.37 -0.80 -2.17; Os -1.37 -0.79 -2.17; Os 1.39 2.35 -0.02; Os 2.73 0.03 -0.02; Os -1.38 2.37 -0.02; Os 1.36 -2.38 -0.02; Os -2.75 -0.01 -0.02; Os -1.38 -2.38 -0.02"}, "the highest saddle, in r²SCAN": {"on a hop in which": "an atom of Os moves 2.72 Å", "that atom's nearest atoms' distances, Å": {"Os": [2.41, 2.47, 2.47, 2.57, 2.84, 2.84, 2.84, 2.84]}, "guest's nearest atoms' distances, Å": {"Os": [2.68, 2.68, 2.68, 2.68, 2.69, 2.69, 2.7, 2.73, 2.74, 2.74, 2.76]}, "guest's Bader charge, e": -0.01, "guest's Bader volume, Å³": 14.9, "guest's moment, μB": 0.0, "relaxation volume, Å³": -0.8, "atoms around the guest (x y z from it, Å)": "Os 1.36 -0.82 -2.15; Os 1.36 -0.82 2.15; Os 0.01 1.57 -2.17; Os 0.01 1.57 2.17; Os -1.37 -0.81 2.17; Os -1.37 -0.82 -2.17; Os -1.34 -2.34 0.00; Os -1.40 2.34 0.00; Os 2.74 -0.06 0.00; Os -2.74 -0.02 0.00; Os 1.35 -2.41 0.00"}, "path": {"about": "Energies here are r²SCAN's with the quicker settings, over form A, which is the lowest with the final ones. These hops can be repeated without end, and each round advances the guest by 2.37 Å along [2 1 0] on average.", "forms": {"A": {"energy, eV": 0.0, "form": "The guest is on a site of Os, 0.02 Å from its centre. Empty site: Os (3.8 Å from the guest)."}, "B": {"energy, eV": 0.0, "form": "The guest is on a site of Os, 0.0 Å from its centre. Empty site: Os (4.7 Å from the guest)."}, "C": {"energy, eV": 0.0, "form": "The guest is on a site of Os, 0.01 Å from its centre. Empty site: Os (2.7 Å from the guest)."}, "D": {"energy, eV": 0.0, "form": "The guest is on a site of Os, 0.0 Å from its centre. Empty site: Os (4.7 Å from the guest)."}}, "hops": [{"from": "B", "to": "C", "in which": "an atom of Os moves 2.72 Å", "top, eV": 3.26}, {"from": "C", "to": "D", "in which": "an atom of Os moves 2.72 Å", "top, eV": 3.26}, {"from": "D", "to": "C", "in which": "an atom of Os moves 2.72 Å", "top, eV": 3.26}, {"from": "C", "to": "C", "in which": "the guest moves 2.72 Å", "top, eV": 3.26}, {"from": "C", "to": "B", "in which": "an atom of Os moves 2.72 Å", "top, eV": 3.26}]}, "run_times": ["r²SCAN relaxation of the perfect supercell, in our DFT code (96 atoms): 90 s on 16 vCPUs (AMD EPYC).", "r²SCAN single points at the full cutoff, on the fine mesh with a search for lower electronic states, and on the coarse mesh, in our DFT code, 3 runs (95 to 96 atoms): 1,422 to 1,762 s each on 16 vCPUs (AMD EPYC).", "single points in PBEsol, RPBE, optB86b-vdW, in our DFT code, 2 runs (95 to 96 atoms): 238 to 382 s each on 8 vCPUs (AMD EPYC).", "relaxations of a reference crystal or molecule in each functional, in our DFT code, 2 runs (2 atoms): 12 to 20 s each on 8 vCPUs (AMD EPYC).", "a search for forms and paths with the learned potential PET-OMat-S 1.0, which only proposes structures (95 atoms): 155 s on 8 vCPUs (Intel Xeon).", "a stretch of the search for the lowest path, which is many r²SCAN relaxations and elastic bands, in our DFT code, 3 runs (95 atoms): 2 to 3,166 s each on 16 vCPUs (AMD EPYC).", "r²SCAN single points at the full cutoff, on the fine mesh with a search for lower electronic states, and on the coarse mesh, in our DFT code, 7 runs (95 atoms): 851 to 1,432 s each on 32 vCPUs (AMD EPYC, Intel Xeon).", "single points in PBEsol, RPBE, optB86b-vdW, in our DFT code (95 atoms): 4,226 s on 16 vCPUs (AMD EPYC).", "a search for single sites' forms with the learned potential PET-OMat-S 1.0, which only proposes structures (95 atoms): 122 s on 4 vCPUs (AMD EPYC).", "r²SCAN relaxations of one site, in our DFT code (95 atoms): 135 s on 8 vCPUs (AMD EPYC)."]}